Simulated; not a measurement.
{"formula": "Ge", "space_group": "P6_3/mmc", "property": "surface energy and band edges", "of": {"face": "(1 0 -1 0)", "termination": "Ge, with 2 Ge at 1.16 Å beneath it as cut"}, "method": {"name": "r²SCAN on a slab, with HSE06 for the band edges that are marked so", "program": "dft", "known_error": "In our tests on ten faces, ionisation energies were on average 0.4 eV off in HSE06 and 0.8 in r²SCAN, and up to 1.1 and 1.7 too low (MgO), and seven faces' affinities 0.3 and 0.4 eV off on average, and up to 0.9 and 1.2; the surface energy is untested."}, "notes": ["The band edges given are the crystal's own.", "Broken Ge–Ge bonds may be left dangling, and a face that rebonds can have a far lower energy and other band edges.", "The surface stress is rough: in our test on one face of a metal, it went from 0.8 to 1.9 N/m with the mesh and the thickness.", "The cut breaks 7.6 Ge–Ge (2.45 Å) bonds per nm², for the two new faces together.", "The slab is bare and stoichiometric. A learned potential (PET-OMat) chose its cut and starting positions, from which r²SCAN relaxed it, with its middle held. A reconstruction may have been missed."], "caution": "Some of these results are doubtful; see the notes after them.", "values": {"surface_energy_J_per_m2": 1.06, "ionisation_energy_eV": 4.59, "electron_affinity_eV": 4.32, "ionisation_energy_hse06_eV": 4.7, "electron_affinity_hse06_eV": 4.13, "work_function_eV": 4.68, "gap_at_face_eV": 0.0, "tensile_surface_stress_averaged_over_directions_N_per_m": 0.3, "outer_atoms_move_out_from_slab_middle_A": {"Ge": {"least": -0.6, "greatest": 0.15}}}, "measured": ["Measured on Ge (cubic, Fd-3m): electron affinity 4 eV.", "Measured on Ge (diamond structure, Fd-3m): electron affinity 4 eV (298 K).", "Measured on Ge (Fd-3m): electron affinity 4.01 eV (300 K).", "Measured on Ge (Fd-3m): ionisation energy 4.8 eV (vacuum-cleaved surface).", "Measured on Ge (Fd-3m): ionisation energy 4.8 eV (photoelectric threshold).", "Measured on Ge (Fd-3m): surface energy 1.06 J/m² ({111} implied).", "Measured on Ge (Fd-3m): work function 4.62 eV (photoelectric threshold).", "Measured on Ge (Fd-3m): work function 4.4 eV (300 K, undoped).", "Measured on Ge (Fd-3m): work function 5.02 eV (photoemission)."], "structure": {"cell": {"a": 4.004, "c": 13.144}, "sites": [["Ge", "4e", 0, 0, 0.0932], ["Ge", "4f", "1/3", "2/3", 0.1559]], "relaxed_in": "r²SCAN", "starting_structure": "a calculated one from the Materials Project", "slab": {"atoms": 80, "thickness_A": 17.3, "surface_cell": {"a": 8.01, "b": 13.14, "gamma": 90.0}}}, "ground_state": {"method": "r²SCAN", "program": "dft", "energy_above_hull_meV_per_atom": 8, "magnetic_order": "none"}, "notes_on_the_results": {"notes": ["Relaxing doubles the face's cell.", "The face has states of its own at the Fermi level. Moments or a larger reconstruction could open a gap and lower the energy.", "HSE06 was run on a mesh that is coarse for a slab with no gap, so its band edges are less sure.", "The remaining notes are on the crystal's structure and ground state.", "Another structure of this formula, a measured one (COD 9011999) in space group Fd-3m, lies 7 meV per atom below the crystal.", "In r²SCAN, a gap as narrow as this crystal's is often half the real one, or less."]}, "run_times": {"this_property": ["The learned potential PET-OMat, screening and relaxations of candidate slabs, 4 runs (at most 128 atoms): from 17 s (1 face) to 5.0 min (14 faces) on 16 vCPUs, summing to 7.7 min.", "r²SCAN relaxation in a fixed cell, 7 runs (cell with vacuum): from 23 s (16 atoms, 81 k-points, 3 steps) to 12 min (80 atoms, 6 k-points, 5 steps) on 16 vCPUs (AMD EPYC), summing to 27 min.", "r²SCAN relaxation in a fixed cell, 4 runs (8 atoms, cell with vacuum): from 16 s (81 k-points, 2 steps) to 32 s (36 k-points, 3 steps) on 4 vCPUs, summing to 94 s.", "r²SCAN single point, 7 runs (cell with vacuum): from 10 s (16 atoms, 196 k-points) to 5.8 min (80 atoms, 12 k-points) on 16 vCPUs, summing to 16 min.", "r²SCAN single point, 8 runs: from 6 s (8 atoms, 25 k-points, cell with vacuum) to 96 s (8 atoms, 1,120 k-points) on 4 vCPUs (Intel Xeon), summing to 4.3 min.", "r²SCAN single point with band energies (80 atoms, 12 k-points, bands at 17 k-points, cell with vacuum): 33 min on 16 vCPUs (Intel Xeon).", "r²SCAN single point with band energies, 2 runs (8 atoms, bands at 1 k-point): 3 s (147 k-points) and 5 s (98 k-points) on 4 vCPUs.", "HSE06 single point with band energies, 2 runs (8 atoms, 98 k-points): 27 s (bands at 1 k-point) and 45 s (bands at 3 k-points) on 16 vCPUs.", "HSE06 single point (48 atoms, 4 k-points, cell with vacuum): 25 min on 32 vCPUs (AMD EPYC).", "HSE06 single point, 3 runs (cell with vacuum): from 21 s (8 atoms, 25 k-points) to 52 min (32 atoms, 10 k-points) on 16 vCPUs, summing to 52 min.", "Together these used 51 vCPU-hours.", "These runs were for 4 cuts of its faces together."]}}